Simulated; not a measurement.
{"formula": "LaCuSnSe3", "space_group": "P2_1/m", "property": "Seebeck coefficient against doping and temperature", "of": {"carriers": "electrons"}, "method": {"name": "Boltzmann equation at a constant relaxation time, on HSE06's bands with spin–orbit coupling, as our own script fitted them to its levels and r²SCAN's", "program": "The DFT code and BoltzTraP2 26.3.1", "known_error": "In our only tests with gaps over 1 eV in r²SCAN, on three oxides and TiCoSb, whose gaps reach 2.2 eV, it fell short of all 14 measured coefficients, typically by a third."}, "notes": ["BoltzTraP2 interpolated the bands from 435 k-points that symmetry leaves distinct, and misses further points near the edges by about 1 meV.", "Each mass is that of one parabolic band with as many electrons and the same conductivity or Seebeck coefficient.", "The values without an axis are for grains of all orientations side by side. In so low a symmetry the axes are the conductivity's principal ones, which are found anew at each doping and temperature.", "While one sign of carrier conducts, the coefficient depends on how the relaxation time changes with energy, and not on its length. The second set of values has scattering in proportion to the density of states, which in doped crystals missed measurements by more, nearly always falling short, and sometimes had the wrong sign.", "The highest power factor is sought among the dopings of 10¹⁷ to 10²¹ per cm³ that give the coefficient the carriers' own sign, and leave the Fermi level within 0.5 eV of the gap.", "Doping only moves the Fermi level in the static crystal's bands, which is crude at 10²¹ per cm³. Phonon drag and polarons are left out, and whether the crystal can be so doped or so heated isn't calculated.", "The remaining notes are on the crystal's structure and ground state.", "r²SCAN+rVV10 puts Cu's and Ag's filled d levels too high, so such a compound's gap is typically 0.6 to 1.1 eV too narrow, and can close."], "caution": "Some of these results are doubtful; see the notes after them.", "structure": {"cell": {"a": 8.808, "b": 4.034, "c": 8.862, "beta": 98.77}, "sites": [["La", "2e", 0.1564, 0.25, 0.2265], ["Cu", "2e", 0.0739, 0.25, 0.575], ["Sn", "2e", 0.6496, 0.25, 0.1636], ["Se", "2e", 0.1046, 0.25, 0.8619], ["Se", "2e", 0.6023, 0.25, 0.8438], ["Se", "2e", 0.7924, 0.25, 0.51]], "relaxed_in": "r²SCAN+rVV10", "starting_structure": "a calculated one from the Alexandria database"}, "values": {"seebeck_coefficient_microvolt_per_K": null}, "ground_state": {"method": "r²SCAN+rVV10", "program": "dft", "energy_above_hull_meV_per_atom": 76, "magnetic_order": "none"}, "notes_on_the_results": {"notes": ["The fit to HSE06's levels misses by more than our check allows. So the figures are only a guide, and aren't counted as this crystal's values.", "The bands are r²SCAN's, corrected by a fit to HSE06's own levels at 62 k-points. Near the edges the fit misses a point that is left out of it by about 38 meV, on average.", "The bands have a gap of 1.46 eV, against a gap of 1.20 eV in r²SCAN with spin–orbit coupling. HSE06 places f bands only roughly, so these results would be unreliable if the narrow f bands of La lay near a band edge, which this calculation doesn't tell.", "Within 0.3 eV of their bottom, the conduction bands have minima at Γ (one valley) and at the zone-boundary point k = (0, 0, 0.5) (one valley, 0.29 eV higher). Here k is in the reciprocal axes of the conventional cell. Near the valence band's top the fit misses one of HSE06's own levels by 85 meV. Valleys with a barrier of under 15 meV between them count as one.", "The undoped values hang on the gap, and the coefficient above all on the assumption that electrons and holes have the same relaxation time. At 900 K they hold only for a perfect crystal, since a real one's defects can outnumber so few carriers. At 300 and 600 K the gap is too wide for the sums to give them."]}, "run_times": {"this_property": ["r²SCAN single point, 2 runs (12 atoms): 12 s (36 k-points) and 28 s (140 k-points) on 4 vCPUs (AMD EPYC).", "r²SCAN single point with band energies (12 atoms, 36 k-points, bands at 85 k-points): 16 s on 16 vCPUs (AMD EPYC).", "r²SCAN single point with band energies, 2 runs (12 atoms, 36 k-points): 13 s (bands at 11 k-points) and 16 s (bands at 22 k-points) on 4 vCPUs (AMD EPYC).", "r²SCAN+SOC single point with band energies, 10 runs (12 atoms, 36 k-points): from 9 s (bands at 8 k-points) to 65 s (bands at 64 k-points) on 16 vCPUs, summing to 6.2 min.", "Gaussian-process model of a hybrid's correction to the bands, 5 runs: 2 to 5 s each on 4 vCPUs (AMD EPYC), summing to 15 s.", "HSE06+SOC single point with band energies, 5 runs (12 atoms, 12 k-points, light settings): from 93 s (bands at 9 k-points) to 4.4 min (bands at 12 k-points) on 32 vCPUs (Intel Xeon), summing to 14 min.", "BoltzTraP2, band interpolation and Boltzmann transport (12 atoms, 9 bands, 435 irreducible k-points): 26 s on 4 vCPUs (AMD EPYC).", "BoltzTraP2, band interpolation and search for valleys (12 atoms, 9 bands, 435 irreducible k-points): 18 s on 4 vCPUs (AMD EPYC).", "Together these used 9.4 vCPU-hours."]}}